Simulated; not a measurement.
{"formula": "C9H8BrIOSe", "space_group": "P2_1", "property": "Bader charges", "method": {"name": "r²SCAN+rVV10, with Bader's analysis of the density", "program": "our DFT code", "known_error": "In our tests on over 100 crystals, our DFT code's and VASP's mean charges of an element differed by 0.01 e in the median, and by about 0.3 e at most, in perchlorates, where our DFT code's match a calculation with all the electrons."}, "notes": ["Sites are numbered by element in the order of the structure's list, and are given only where an element's atoms differ by 0.05 e or more.", "A Bader charge is not an oxidation state: in a salt it's usually smaller, and in an alloy it also counts how the atoms share the space.", "Our own script averages the atoms' charges, and gives any maximum of the density on a bond between two like atoms of a non-metal or metalloid to those atoms.", "The values leave out spin–orbit coupling.", "The remaining notes are on the crystal's structure and ground state.", "In a crystal of molecules, the gap in r²SCAN+rVV10 was typically 35 to 45% narrower than by G₀W₀ in our tests."], "values": {"mean_charges_e": {"C": -0.03, "H": 0.14, "O": -1.19, "Se": 0.36, "I": 0.09, "Br": -0.1}, "charges_of_unlike_sites_e": {"C1": -0.24, "C2": 0.01, "C3": 0.0, "C4": 0.0, "C5": -0.13, "C6": 0.02, "C7": -0.23, "C8": -0.26, "C9": 0.53, "H1": 0.08, "H2": 0.08, "H3": 0.07, "H4": 0.11, "H5": 0.07, "H6": 0.04, "H7": 0.05, "H8": 0.64}, "mean_basin_volumes_Å3": {"C": 11.0, "H": 5.7, "O": 16.1, "Se": 27.5, "I": 45.2, "Br": 35.7}}, "structure": {"cell": {"a": 11.616, "b": 4.149, "c": 11.968, "beta": 108.87}, "sites": [["C", "2a", 0.0075, 0, 0.1994], ["C", "2a", 0.0224, 0.2658, 0.628], ["C", "2a", 0.0533, 0.8371, 0.3063], ["C", "2a", 0.1151, 0.5842, 0.8436], ["C", "2a", 0.1437, 0.357, 0.671], ["C", "2a", 0.1917, 0.5126, 0.7786], ["C", "2a", 0.2492, 0.2237, 0.236], ["C", "2a", 0.3622, 0.2435, 0.2325], ["C", "2a", 0.47, 0.3708, 0.3288], ["H", "2a", 0.0134, 0.6415, 0.4556], ["H", "2a", 0.1513, 0.7107, 0.9269], ["H", "2a", 0.1482, 0.7673, 0.3401], ["H", "2a", 0.2321, 0.2919, 0.3168], ["H", "2a", 0.2867, 0.5818, 0.8111], ["H", "2a", 0.4508, 0.7158, 0.6617], ["H", "2a", 0.4933, 0.6099, 0.3034], ["H", "2a", 0.5141, 0.0859, 0.5195], ["O", "2a", 0.4452, 0.3901, 0.4376], ["Se", "2a", 0.111, 0.1063, 0.1086], ["I", "2a", 0.4069, 0.1064, 0.0822], ["Br", "2a", 0.2452, 0.2738, 0.5771]], "relaxed_in": "r²SCAN+rVV10", "starting_structure": "a measured one from the Crystallography Open Database"}, "ground_state": {"method": "r²SCAN+rVV10", "program": "our DFT code", "energy_above_hull_meV_per_atom": 262, "magnetic_order": "none"}, "notes_on_the_results": {"notes": ["The remaining notes are on the crystal's structure and ground state.", "Its volume ends 7% smaller than in the measured structure from which it began. The calculation leaves out thermal and zero-point expansion."]}, "run_times": {"this_property": ["Our DFT code, r²SCAN+rVV10 single point with Bader charges (42 atoms, 84 k-points): 47 s on 16 vCPUs (Intel Xeon)."]}}